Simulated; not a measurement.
{"formula": "Sr2Fe(CN)2", "space_group": "Ibam", "property": "relaxed structure and formation energy", "method": {"name": "r²SCAN", "program": "dft", "known_error": "On compounds other than oxides and halides in our tests, it missed measured formation enthalpies by 0.06 eV per atom and volumes by 1.6% on average. Its competing phases and elements may have used one too. Put on one zero, their energies agreed within 0.13 meV per atom in nine of ten, but about one magnetic run in fifty ended in another state."}, "notes": ["A learned potential took the relaxation's first steps, and DFT finished it. No distortion of lower symmetry was looked for, except any that an order of spins or orbitals brings, so the crystal may be unstable against one.", "The hull is built from a list of measured and predicted phases of these elements, in the same method. Most of those were relaxed by a learned potential and then loosely by DFT, which in a few left the potential's cell as it was.", "In our tests the cohesive energies of 22 transition metals missed by 0.4 eV per atom on average, and a compound carries its elements' errors in proportion.", "Our list of phases has no other structure of this formula, so none was compared.", "r²SCAN puts the magnetic metals Cr, Fe and Co too low in energy beside many of their compounds, so this crystal's energy above the hull may be too high."], "structure": {"cell": {"a": 7.563, "b": 10.379, "c": 5.093}, "sites": [["Sr", "8j", 0.1563, 0.35, 0], ["Fe", "4a", 0, 0, 0.25], ["C", "8j", 0.1577, 0.0717, 0], ["N", "8j", 0.1831, 0.6203, 0]], "relaxed_in": "r²SCAN", "before_relaxation": {"source": "a calculated one, made by putting other elements into a structure from the Materials Project or the Crystallography Open Database and relaxing it with the learned potential PET-OMat", "space_group": "Ibam", "cell": {"a": 7.421, "b": 10.776, "c": 5.135}, "sites": [["Sr", "8j", 0.1658, 0.3524, 0], ["Fe", "4a", 0, 0, 0.25], ["C", "8j", 0.1576, 0.0754, 0], ["N", "8j", 0.182, 0.6267, 0]]}}, "values": {"formation_energy_eV_per_atom": -0.606, "energy_above_hull_meV_per_atom": 8, "cohesive_energy_eV_per_atom": 5.33, "band_gap_eV": 0.91, "gap_is_direct": false, "least_direct_gap_eV": 1.1, "density_g_per_cm3": 4.7, "volume_Å3_per_atom": 14.28, "magnetic_order": "none", "dimensions_of_bonding": 3, "is_polar": false, "nearest_neighbours_Å": {"C–N": 1.31, "Fe–C": 1.9, "Sr–N": 2.57}, "neighbours": {"Sr": "5 N at 2.57 to 2.81 Å and 2 C at 2.70 and 2.89 Å [2 more C at 3.02 Å]", "Fe": "4 C at 1.90 Å and 2 Fe at 2.55 Å [FeC₄, with angles of 96, 102 and 134°]", "C": "1 N at 1.31 Å, 2 Fe at 1.90 Å and 2 Sr at 2.70 and 2.89 Å", "N": "1 C at 1.31 Å and 5 Sr at 2.57 to 2.81 Å"}, "shortest_distances_of_other_pairs_Å": {"Sr–Fe": 3.29, "Sr–Sr": 3.47}, "lowest_mixture_of_other_formulas": [{"formula": "Sr3Fe(CN)3", "space_group": "P6_3/m", "share_of_atoms": 0.952, "formation_energy_eV_per_atom": -0.644, "structure_is_by_analogy": true}, {"formula": "Fe", "share_of_atoms": 0.048}], "energy_above_that_mixture_meV_per_atom": 8}, "notes_on_the_results": {"notes": ["Through its 5 N, Sr shares edges with 7 Sr, and corners with 6 Sr (Sr–N–Sr 110 to 163°). That count leaves out Fe and C.", "The formation energy is relative to fcc Sr (ferromagnetic in r²SCAN, unlike the real metal; the moments lower that metal by about 8 meV per Sr atom), ferromagnetic bcc Fe, graphite and N₂ molecules.", "No moments survive from a start with parallel spins.", "The band gap is indirect, from a point near k = (0, 0, 0.51) to a point near k = (0.5, 0.5, 0.23). The least direct gap lies at a point near k = (0, 0, 0.54). Here k is in the reciprocal axes of the conventional cell.", "At its size, the gap in r²SCAN is typically 20 to 40% too narrow, by our tests, and can be under half the real one."]}, "run_times": {"relaxation_and_ground_state": ["The learned potential PET-OMat, first guess at the structure, which DFT may not use (14 atoms): 10 s on 4 vCPUs (AMD EPYC).", "r²SCAN single point, 3 runs (14 atoms): from 15 s (45 k-points, spin-polarised) to 20 s (192 k-points) on 4 vCPUs (AMD EPYC), summing to 51 s.", "r²SCAN relaxation (14 atoms, 96 k-points, 7 steps): 10 s on 16 vCPUs (AMD EPYC).", "r²SCAN single point with band energies (14 atoms, 144 k-points, bands at 124 k-points): 11 s on 16 vCPUs (AMD EPYC).", "r²SCAN single point with band energies (14 atoms, 144 k-points, bands at 22 k-points): 15 s on 4 vCPUs (AMD EPYC).", "Together these used 11 vCPU-minutes."]}}